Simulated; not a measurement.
{"formula": "In3GaN4", "space_group": "Cm", "property": "band gap", "method": {"name": "HSE06, without phonons or spin–orbit coupling, but for the values that name the coupling", "program": "dft", "known_error": "In our tests on 150 semiconductors to which it gave 1 to 4 eV, HSE06 missed the measured gap by 0.3 eV on average, and was up to about 1 eV too narrow in ionic ones."}, "values": {"band_gap_eV": 1.01, "gap_type": "direct", "valence_top_at": "Γ", "conduction_bottom_at": "Γ", "least_direct_gap_eV": 1.01, "band_gap_with_spin_orbit_eV": 1.01}, "structure": {"cell": {"a": 12.681, "b": 3.449, "c": 5.992, "beta": 117.93}, "sites": [["In", "2a", 0, 0, 0], ["In", "2a", 0.2441, 0, 0.9068], ["In", "2a", 0.4888, 0, 0.4893], ["Ga", "2a", 0.7457, 0, 0.4176], ["N", "2a", 0.1947, 0, 0.2137], ["N", "2a", 0.4337, 0, 0.0975], ["N", "2a", 0.6827, 0, 0.6624], ["N", "2a", 0.9213, 0, 0.5933]], "relaxed_in": "r²SCAN", "starting_structure": "an ordered model of a disordered alloy, made by putting other elements into a structure from the Materials Project or the Crystallography Open Database and relaxing it with the learned potential PET-OMat"}, "ground_state": {"method": "r²SCAN", "program": "dft", "energy_above_hull_meV_per_atom": 47, "band_gap_eV": 0.33, "magnetic_order": "none"}, "notes_on_the_results": {"notes": ["Spin–orbit coupling doesn't change the gap in r²SCAN on this structure, and so is taken not to change HSE06's.", "The remaining notes are on the crystal's structure and ground state.", "Another structure of this formula, one from the Materials Project in space group P6_3mc, lies 26 meV per atom below the crystal."]}, "run_times": {"this_property": ["HSE06 single point with band energies (8 atoms, 135 k-points, bands at 1 k-point): 17 s on 16 vCPUs (AMD EPYC).", "r²SCAN+SOC single point with band energies (8 atoms, 135 k-points, with a search for the band edges over many further k-points): 11 s on 16 vCPUs (AMD EPYC).", "Together these used 7.5 vCPU-minutes.", "Of these, the runs added for a study of the band edges with spin–orbit coupling (methods run: r²SCAN+SOC) used 2.9 vCPU-minutes.", "A calculation may also rest on runs that weren't added for it."]}}